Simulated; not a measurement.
{"material": "amorphous Si₆₈Al₃₂ oxide", "family": "silicate, aluminate and oxynitride glasses", "design": {"Al": 32, "Mg": 0, "Sr": 0, "La": 0, "Y": 0, "Sc": 0, "Ta": 0, "Ti": 0, "nitrogen": 0}, "nominal_atomic_percent": {"Si": 23.94, "Al": 11.27, "O": 64.79}, "method": "A learned potential (a NEP fitted to r²SCAN) cooled 16 melts of about 401 atoms from 3880 K at 7 K/ps in LAMMPS. Anions were kept from pairing in the melts, and any percentage of N in the name is of the anions. The densities and neighbours are the potential's, at 300 K, over the 16 that stayed amorphous. The mean coordination counts the anions around a cation, which lie within 2.4 Å of Al and 2.1 Å of Si. The neighbours are counted in the same way. The rest are means over small cells, which the potential quenched faster. r²SCAN in the DFT code relaxed the atoms without spin, in a cell whose volume the potential had set, and HSE06 was run on the result. A gap lies between a cell's highest filled and lowest empty levels at Γ, so tail and defect states count. The formation energy is from the elements' crystals and O₂ and N₂ molecules, with no correction. The quench is many orders of magnitude faster than any real melt's, and the glass has no hydrogen or pores, so a deposited film may be denser or lighter. This composition may crystallise or unmix when it is really melted.", "check_against_measurements": {"summary": "This method's density was compared with 56 measurements on bulk silicate, aluminate and oxynitride glasses, of which 23 were new after the potential's last refit. It was 4% low on average and 11% low at worst, in the only glass with Ta, and a change between two glasses was off by 3.7% (root mean square). Only one glass had Ti, and every one with nitrogen also had Mg, Sr, Sc, Y or La. The number density is the same quantity over the known mean mass, so it has the same errors. No deposited film was compared, and nor was any gap, formation energy or coordination number.", "properties": {"density": {"bar": "met", "least_change_taken_as_resolved": "8%"}, "number density": {"bar": "met", "least_change_taken_as_resolved": "8%"}}}, "density_g_per_cm3": {"mean": 2.34, "standard_error": 0.011}, "atoms_per_nm3": {"mean": 70.006, "standard_error": 0.34}, "mean_coordination": {"mean": 4.045, "standard_error": 0.005}, "formation_energy_ev_per_atom": {"mean": -2.948, "standard_error": 0.005}, "r2scan_gap_ev": {"mean": 4.755, "standard_error": 0.098}, "hse06_gap_ev": {"mean": 5.868, "standard_error": 0.1}, "each_glass_density_g_per_cm3": [2.364, 2.333, 2.332, 2.375, 2.286, 2.348, 2.391, 2.333, 2.392, 2.225, 2.387, 2.339, 2.28, 2.355, 2.324, 2.378], "neighbours": {"Al": {"O": {"number": 4.139, "distance_angstrom": 1.797}}, "Si": {"O": {"number": 4.001, "distance_angstrom": 1.627}}}, "small_cells": {"asked": 6, "relaxed": 6, "with_hse06": 6, "whose_relaxation_ended_early": 0, "with_crystalline_order": 0}, "run_times": ["a learned potential's quench at 7 K/ps in LAMMPS, 4 melts to a run, 4 runs (398 to 403 atoms): 2,748 to 2,830 s each on 4 vCPUs (Intel Xeon).", "a learned potential's quench of 6 small cells in LAMMPS (82 atoms): 259 s on 4 vCPUs (AMD EPYC).", "r²SCAN relaxation, 6 runs (77 to 82 atoms): 16 to 92 s each on 16 vCPUs (AMD EPYC, Intel Xeon).", "r²SCAN single point, 6 runs (77 to 82 atoms): 5 to 17 s each on 16 vCPUs (AMD EPYC, Intel Xeon).", "HSE06 single point, 6 runs (77 to 82 atoms): 21 to 42 s each on 16 vCPUs (AMD EPYC, Intel Xeon)."]}